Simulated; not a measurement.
{"formula": "ScRh6Al5", "space_group": "Cmmm", "property": "optical response and colour of a metal", "method": {"name": "r²SCAN", "program": "dft", "known_error": "In our tests on 21 metals, its reflectance near 633 nm missed the measured one by 4 percentage points in the median, but by 19 to 28 in copper, TiN and AuAl₂, and in an earlier test by 38 in VN."}, "notes": ["The spectrum is that of independent particles, without local fields or spin–orbit coupling. The free electrons' damping isn't calculated, but taken as 0.1 eV. The transitions between bands are smeared by 0.1 eV, and their lifetimes, which would smooth peaks and dips, are left out.", "A reflectance is a flat surface's at normal incidence, and the colour is that of its mirror reflection in daylight. They and ε are means over polarisations. The film is free-standing and has that mean ε, and the sunlight is AM1.5G. The sphere is far smaller than the wavelength, and a value for a range is a mean over photon energy.", "The lowest plasmon is taken as the first energy at which ε₁ rises through zero with an ε₂ under 2, or under 5 if that zero is sharp. The strongest peak of energy loss can lie far higher. Over 8 eV ε₁ often grazes zero, so the plasmon can be many eV wide, and another zero could have counted. Its energy hasn't been tested against measurement."], "structure": {"cell": {"a": 4.261, "b": 12.781, "c": 6.047}, "sites": [["Sc", "2a", 0, 0, 0], ["Rh", "4l", 0, 0.5, 0.2594], ["Rh", "8n", 0, 0.1699, 0.2548], ["Al", "2d", 0, 0, 0.5], ["Al", "4i", 0, 0.3321, 0], ["Al", "4j", 0, 0.3344, 0.5]], "relaxed_in": "r²SCAN", "starting_structure": "a calculated one from the Alexandria database"}, "values": {"unscreened_plasma_energy_of_free_electrons_eV": 4.06, "least_unscreened_plasma_energy_over_polarisations_eV": 3.72, "polarisation_of_plasmon_and_onset": "along a", "lowest_plasmon_eV": 19.12, "interband_onset_eV": null, "reflectance_percent": {"450 nm": 44, "550 nm": 45, "633 nm": 48, "650 nm": 48}, "permittivity_at_633_nm": {"ε1": 2.1, "ε2": 16}, "interband_ε2": {"0.5 eV": 20, "0.75 eV": 26, "1 eV": 25, "1.25 eV": 24, "1.5 eV": 22, "2 eV": 16, "3 eV": 12, "5 eV": 8.5}, "colour_CIELAB": {"L*": 73, "a*": 2, "b*": 1, "C*": 2}, "sunlight_absorbed_by_an_opaque_piece_percent": 49, "daylight_through_a_10_nm_film_percent": 30, "width_of_hyperbolic_range_eV": 0.0, "absorption_of_a_small_sphere_in_water_um2_per_um3": {"400 to 700 nm": 16, "700 to 1350 nm": 6.0}, "mean_interband_ε2_from_800_to_2500_nm": 24}, "ground_state": {"method": "r²SCAN", "program": "dft", "energy_above_hull_meV_per_atom": 5, "magnetic_order": "none"}, "notes_on_the_results": {"notes": ["The free electrons' plasma energy is 4.06 eV (4.4 along a, 4.1 along b and 3.7 along c). The plasmon is given for light polarised along a, where the crystal conducts best. That polarisation's ε₁ first rises through zero at 0.99 eV, but with an ε₂ of 24 that is too damped to count as a plasmon. The lowest zero that is sharp, or has little loss, is the plasmon at 19.12 eV.", "Up to 8 eV, the mean ε₂ of the transitions between bands has a local peak of 26 at 0.8 eV. For light polarised along a, the ε₂ of the transitions between bands is already over 1 at 0.3 eV, the lowest energy that is looked at, so no onset is given. A clear window, in which it stays under 1 just above the plasmon, is looked for only where the plasmon lies under 5 eV.", "At 633 nm, depending on the polarisation, it reflects 46% along a, 50% along b and 48% along c, a contrast of 5 points by the unrounded values.", "The absorption of a small sphere of it in water has no strong, clear peak between 0.5 and 5 eV, but rises to 47 μm² per μm³ by 5 eV. The sphere's plasmon needs ε₁ near −3.5 and a small ε₂.", "From 7.36 eV to 8 eV, the highest that is looked at, ε₁ is negative for one polarisation and positive for another, and that is the widest of several such stretches. But to count as hyperbolic it has to be larger in size than ε₂ in both, and no such range is 0.05 eV wide. Within that stretch it comes nearest at 7.73 eV, where ε is 0.26 + 6.2i along a, −0.24 + 6.3i along b and −0.04 + 5.8i along c."]}, "run_times": {"this_property": ["r²SCAN single point with independent-particle optics (12 atoms, 360 k-points, 180-point k-mesh for the optics, 153 bands, k·p interpolation between the k-points): 2.8 min on 4 vCPUs (AMD EPYC)."]}}